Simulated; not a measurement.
{"property": "adsorption energy beyond DFT", "adsorbate": "aniline", "adsorbate_name": "aniline", "adsorbate_formula": "C6H7N", "surface": "TiN(111), with a full layer of O in the places of the next N, and H on one O in three", "series": ["Adsorption of ammonia and the primary amines, RNH2, on TiN(111), with a full layer of O in the places of the next N, and H on one O in three, changing the group R", "Adsorption of substituted benzenes on TiN(111), with a full layer of O in the places of the next N, and H on one O in three, changing the substituent", "Adsorption of aniline on the metals, nitrides and oxides that meet in selective deposition, changing the surface", "Adsorption of aniline on TiN(111), changing how the surface is ended"], "definition": "The energy of the slab with one adsorbate, less those of the relaxed clean slab and the free adsorbate, so that a negative one means binding. It has no zero-point, thermal or spin–orbit term.", "slab": "The slab was cut from the bulk crystal, with 7 atomic layers, of which 4 are Ti. The lowest 3 are held at the bulk's places. A held layer of O covers its back. Its cell has 48 Ti, 36 N, 24 O and 4 H, and one adsorbate on one side, which is 1.08 per nm².", "structures": "A value beyond DFT is from single points on r²SCAN+rVV10's lattice and structures, and not at its own minimum. The structure with the adsorbate is the lowest found in which it stays whole, from poses that learned potentials proposed. No atom of it is within bonding distance of the surface. It accepts 1 hydrogen bond.", "methods": {"RPA": "Exact exchange and the RPA's correlation on PBEsol's orbitals, with PAW, cutoffs of 570 eV for the orbitals and 200 eV for the response, and the DFT code's own corrections for that cutoff and for the mesh. It takes the whole slab, without spin, in a cell 26 Å high, with a shifted 2×2 mesh, and the free adsorbate in a box. The slab has Fermi–Dirac smearing of 0.1 eV.", "the functionals": "Plane-wave PAW DFT, with a dipole correction and Gaussian smearing of 0.2 eV, extrapolated to none. r²SCAN+rVV10 relaxed the slabs at a cutoff of 570 eV with a shifted 2×2 mesh, and their energies are single points with a shifted 3×3 mesh. rev-vdW-DF2 and vdW-DF2 each relaxed the lowest structure and its references again, with no search of its own (so a looser form may be lower in it) and with the slab scaled to its own lattice, at 510 eV (570 for vdW-DF2). The free adsorbate is in a box, at Γ with 0.01 eV of smearing, relaxed from a conformer that the learned potential OrbMol chose. The DFT code's cutoffs are the middle of a smooth edge, and its single points have its search for lower electronic states. The slab's runs have no spin."}, "known_errors": {"beyond DFT": "This sort of face and adsorbate is unchecked against measurements. In tests of convergence alone, a finer mesh or a higher response cutoff moved the RPA by 0.01 eV (1%) on average.", "the functionals": "This sort of face wasn't checked against measurements. On others r²SCAN+rVV10 mostly bound small adsorbates too strongly, with mean errors of 23% for atoms, radicals and CO on bare metals, 31% for other molecules there and 41% on bare conducting compounds. Against the RPA on its own structures, on Cu, Ru, Mo and TiN, r²SCAN+rVV10 bound molecules more strongly by 0.42 eV on average (44%, in 38 cases), and atoms and radicals by 0.45 eV (12%, in 17). rev-vdW-DF2 did so by 21% and 13%. In 70 random cases, two searches that were at least as thorough as this one differed by over 0.05 eV in five (by up to 1.2 eV, or about 50%), and in a sixth only one of them found a minimum with the molecule whole. So a lower structure is missed in a few per cent or more. In 25 cases, 1.3 to 2 times the area moved the energy by 0.02 eV on average (1%), and 0.19 at most. On ten metallic faces two more held layers moved CO's and O's energies by 0.06 eV on average (2%), and by 0.13 at most."}, "notes": ["The full, ordered layer is an idealised ending."], "adsorption_energy_eV": {"RPA": -0.79, "r²SCAN+rVV10": -0.91, "rev-vdW-DF2": -0.86, "vdW-DF2": -0.8}, "agreement": "All the methods agree on the sign.", "structure": {"about": "In Å, from the slab's nearest atom, with z along the outward normal.", "cell_ang": [[10.347, 0.0, 0.0], [-5.174, 8.961, 0.0], [0.0, 0.0, 31.0]], "adsorbate": ["N -0.47 0.06 1.66", "C -1.87 0.05 1.87", "C -2.58 1.25 1.92", "C -3.97 1.23 2.04", "C -4.65 0.02 2.11", "C -3.94 -1.18 2.05", "C -2.56 -1.16 1.93", "H 0.00 -0.74 2.06", "H -0.04 0.92 1.98", "H -2.05 2.19 1.83", "H -4.51 2.16 2.06", "H -5.73 0.00 2.21", "H -4.46 -2.13 2.06", "H -2.00 -2.09 1.84"], "nearest_atoms_of_the_slab": ["H 0.00 0.00 0.00", "H -4.90 -0.02 0.00", "O 0.18 -0.01 -0.98", "H -2.40 4.47 0.00", "O -2.38 -1.50 -1.08", "O -2.38 1.48 -1.08", "H -2.40 -4.52 0.00", "O -4.97 -0.01 -0.97", "O -4.97 2.97 -1.06", "O -4.97 -3.00 -1.06", "O -2.39 4.47 -0.96", "O 0.19 2.97 -1.06", "O -2.39 -4.49 -0.96", "O 0.19 -3.00 -1.06"]}, "run_times": ["the RPA on PBEsol's orbitals, in the DFT code, 3 runs (14 to 126 atoms): 38 to 189 s each on one H200."]}